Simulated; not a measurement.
{"material": "amorphous N₅₂Si₄₈ at 2.539 g/cm³", "nominal_atomic_percent": {"N": 52.0, "Si": 48.0}, "how_its_cells_were_made": "Learned potentials (NEPs) cooled 6 melts of about 100 atoms (starting temperature 4000 to 4500 K) at 7.4 to 30 K/ps, at the stated density. Of several coolings of each, the amorphous one of lowest energy was annealed by the learned potential PET-MAD. The amorphous ones were 4 from NEP89 and 2 from the NEP fitted to PBEsol. VASP, in r²SCAN+rVV10 without spin, then relaxed each glass's atoms at 0 K. Springs hindered gas molecules from forming while it was hot. The density is an input. So fast a quench leaves far more dangling bonds than a real film has, and the composition may really crystallise or unmix.", "cell": "Number 3 of 6. One cell's values scatter about the glass's.", "atoms_in_the_cell": {"N": 52, "Si": 48}, "structure": {"method": "A learned potential's quench, last relaxed in r²SCAN+rVV10 by our DFT code.", "cubic_cell_side_angstrom": 11.074, "positions_angstrom": {"N": [[2.71, 5.81, 8.97], [0.4, 0.76, 10.42], [3.45, 3.49, 8.41], [9.52, 5.38, 8.44], [1.02, 1.3, 4.07], [0.21, 10.53, 1.93], [10.16, 6.27, 4.42], [0.49, 6.92, 6.82], [1.86, 6.64, 4.46], [4.19, 7.96, 3.64], [5.4, 1.62, 7.96], [6.18, 6.89, 5.65], [7.9, 7.0, 2.92], [10.9, 9.43, 7.67], [1.86, 8.5, 2.27], [0.91, 6.4, 0.07], [3.47, 4.32, 4.41], [9.73, 2.55, 7.82], [10.6, 2.11, 1.69], [7.87, 0.25, 7.89], [10.73, 8.91, 10.59], [5.76, 5.39, 3.36], [5.65, 10.98, 5.74], [9.3, 3.49, 10.59], [2.37, 3.93, 11.05], [0.86, 4.24, 7.61], [0.13, 8.95, 4.64], [7.34, 3.61, 8.27], [7.56, 1.91, 6.08], [3.2, 7.85, 10.83], [3.18, 6.02, 1.93], [5.62, 4.0, 5.9], [4.72, 5.29, 10.73], [4.37, 3.53, 1.82], [7.98, 4.69, 5.47], [5.58, 7.39, 1.35], [3.22, 2.03, 6.11], [10.33, 3.39, 4.31], [1.67, 10.75, 6.17], [2.45, 1.34, 1.71], [10.41, 7.76, 2.08], [5.67, 2.73, 10.58], [9.73, 4.94, 2.02], [7.07, 4.87, 1.02], [3.5, 0.16, 4.04], [4.08, 9.9, 1.53], [6.44, 9.48, 3.16], [8.77, 0.74, 10.62], [9.14, 6.46, 10.92], [1.34, 4.03, 2.21], [2.78, 0.52, 8.52], [10.08, 0.54, 5.86]], "Si": [[2.47, 4.79, 7.6], [8.99, 3.77, 8.86], [0.36, 2.62, 7.38], [4.21, 4.79, 2.94], [6.41, 5.33, 4.98], [3.85, 0.36, 2.34], [4.41, 3.0, 5.15], [3.46, 4.5, 9.84], [6.65, 6.22, 2.11], [5.14, 0.8, 4.25], [10.71, 5.41, 7.21], [0.79, 1.03, 2.36], [2.75, 10.09, 7.39], [7.77, 8.7, 3.76], [3.03, 5.72, 5.45], [2.71, 3.02, 1.42], [10.53, 7.37, 0.38], [1.28, 1.17, 9.04], [10.96, 1.99, 5.15], [6.5, 0.78, 6.91], [1.72, 5.21, 1.01], [7.12, 7.98, 6.68], [2.66, 9.17, 0.83], [7.18, 3.52, 6.47], [5.16, 8.77, 2.42], [0.3, 9.02, 2.83], [9.81, 8.9, 9.03], [3.69, 1.88, 7.78], [9.53, 6.5, 2.86], [4.96, 9.53, 6.58], [5.6, 4.02, 0.53], [4.28, 6.72, 0.51], [8.5, 10.8, 9.4], [9.69, 4.81, 5.22], [10.75, 3.64, 2.58], [8.92, 1.26, 6.92], [0.36, 7.24, 5.09], [1.95, 7.07, 9.84], [9.89, 1.85, 0.08], [8.79, 4.89, 0.54], [1.13, 8.22, 7.9], [0.03, 10.16, 6.02], [2.37, 0.8, 5.09], [4.59, 7.58, 5.3], [6.15, 2.69, 9.06], [8.61, 6.79, 9.17], [2.71, 7.32, 3.12], [0.59, 10.25, 0.2]]}}, "density": {"method": "It's an input.", "g_per_cm3": 2.54}, "pressure": {"method": "The static pressure at that density, in r²SCAN+rVV10 by our DFT code.", "known_error": "It was within 1.5 GPa of VASP's in 19 films. It depends on the quench, and isn't a prediction of a deposited film's stress.", "gpa": -5.1}, "thermal_conductivity": {"method": "Calculated by the harmonic theory of Allen and Feldman, in r²SCAN+rVV10 without spin, by our plane-wave PAW DFT code. That relaxed the cell's atoms again at its volume, to 0.003 eV/Å, and found its force constants by perturbation theory, at 500 eV and the k-point (¼, ¼, ¼). They were interpolated to 4×4×4 wavevectors, with the long-ranged forces of the Born charges. A mode's diffusivity sums its couplings to the others by the heat flux, and we gave that sum's delta function a Gaussian's standard deviation of 1.7 meV, which is four spacings of the lower half of the modes. The modes have Bose–Einstein statistics, and the structure is frozen at every temperature. Anharmonicity, the long free paths of sound waves, any electrons' heat and a film's interfaces are left out.", "known_error": "It failed its check, and can read far too low. For 17 films of silicon nitride, silicon and carbon at room temperature, it gave a median 0.7 of the measured value, and 0.4 to 1.0 for eight in ten. It told them apart no better than one constant does. Hydrogenated silicon came out at a third of the measured value, and a bulk diamond-like carbon at under a tenth. Three carbon films read 0.8 to 1.5 at room temperature, and 0.4 to 0.9 at 100 K.", "cautions": ["Some of these results are doubtful; see the notes after them."], "at_300_k_w_per_m_k": 1.0, "along_x_y_and_z_at_300_k_w_per_m_k": [0.95, 1.05, 1.01], "by_temperature_w_per_m_k": {"100 K": 0.396, "150 K": 0.624, "200 K": 0.792, "250 K": 0.914, "300 K": 1.0, "400 K": 1.12, "500 K": 1.19, "600 K": 1.23}, "notes_on_the_results": {"cautions": ["In this cell, halving or doubling the Gaussian changes the value at 100 K by 12%."]}}, "dielectric_response": {"method": "Perturbation theory in r²SCAN+rVV10 by our DFT code, on a shifted 2×2×2 mesh, with the ions' part from the harmonic modes at Γ. One soft mode can dominate that part in a cell.", "known_error": "These weren't checked against measurements, and defect levels in a quenched cell's gap can inflate them. In 16 cells the electronic constant was a median 7% above that of a method in VASP, and the static one 11%.", "electronic_dielectric_constant": 4.99, "static_dielectric_constant": 9.11, "mean_born_charges_e": {"N": -2.58, "Si": 2.79}}, "notes_on_the_results": {"remarks": ["The cells that count have small voids, as 2% of their volume lies over 2.5 Å from any atom."]}, "run_times": ["r²SCAN+rVV10 relaxation, perturbation theory with a field and Allen–Feldman sums in our DFT code (100 atoms): 794 s on 16 vCPUs (AMD EPYC)."]}